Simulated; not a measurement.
{"reaction": "[Pt(H₂O)₄]²⁺ + Cl⁻ ⇌ [PtCl(H₂O)₃]⁺ + H₂O", "what": "Binding of Cl⁻, to give Pt(II) with 1 × chloride, at a net charge of +1", "ligand": {"name": "chloride", "as_a_neutral_molecule": "HCl", "SMILES_without_its_movable_protons,_and_with_its_donors_numbered": "[Cl-:1]"}, "about": "An equilibrium in water at 25 °C and infinite dilution, of the sort that decides what wet etches, cleans and polishes dissolve and keep in solution. A complex here has one central atom, and is given in its lowest form found, with whatever number of bound waters that has. Ions and ligands are crossed to fill series, so many of these species would really precipitate, polymerise or react further, or form too slowly to be seen, and none of that is considered.", "series": ["Binding of Cl⁻, to give M(II) with 1 × chloride, at a net charge of +1", "Binding of L, with a charge of −1, to give Pt(II) with 1 × L, at a net charge of +1", "Binding of Cl⁻, to give Pt(II) with n × chloride, at a net charge of +2 − n"], "method": {"solvent": "There are two models of the water, both inside a continuum. The fuller one gives each solute 12 explicit outer waters, beyond any that are bound to its centre. The other has no outer waters. The continuum has no hydrogen bonds, and hydrates small or highly charged ions too weakly, so without outer waters a reaction that neutralises charge is often too favourable by many powers of ten.", "structures": "The learned potential OrbMol-v2, with a cheap continuum and corrections from DFT, searched the number of bound waters, the donors, the protons' places, the shape and the conformation. The lowest forms were then relaxed in B3LYP-D4 by PySCF, in C-PCM water with SMD's radii, with def2-SVP on H to F, def2-TZVP on heavier atoms (less the main groups' f functions), and diffuse functions on N, chalcogens and halogens. They were ranked by their free energy in ωB97M-V, the main method, less 8 kJ/mol for each bound water, which is our estimate of its gain from outer waters. The lowest was given outer waters, as were any close second and any likely form with one or two more bound waters, which may last only among outer ones. The lowest of those was then taken, by that method and the potential's vibrations, or by DFT's own where those were in doubt. It's used in every method. The model with no outer waters uses the form from which that cluster was begun, which needn't be its own lowest. Except under its clusters, a species is described below as it is with no outer waters.", "outer_waters": "The learned potential searched about 250 arrangements of the outer waters on that form, and B3LYP-D4 relaxed the whole of the likeliest cluster in which the solute keeps its protons and ligands. Its vibrations are from one-sided differences of DFT's forces, less the potential's estimate of their anharmonic error. A solute X has the chemical potential of X(H₂O)₁₂, less that of (H₂O)₁₂ at a twelfth of the liquid's concentration. One minimum so stands for the liquid's many arrangements. Bound waters may come off as it relaxes, which leaves more than 12 outer ones, and those further ones are subtracted at water's own chemical potential. The solute's conformation isn't searched again among the waters, so it may keep an inner hydrogen bond that they would really open. A free ligand, or an ion with only water's ligands, usually has the mean of two or three independent searches. Any CCSD(T) value with outer waters is ωB97M-V's, plus what CCSD(T) changes in the reaction without them, in which each proton is for this counted as H₃O⁺ less H₂O. There is none if a species has another form among the waters.", "free_energies": "All methods share the terms for nuclear motion: a rigid rotor with B3LYP-D4's unscaled harmonic vibrations, from differences of its forces, with Grimme's free-rotor entropy for modes under about 100 cm⁻¹. Small imaginary wavenumbers, which waters' nearly free turns often give, count as real. The terms include the spin's multiplicity and the symmetry number, which for a complex and its clusters is that of its donors on the nearest ideal polyhedron, halved if it's chiral and its ligand isn't. A linear complex has the whole molecule's, if that is larger. Other forms, conformers and orbital degeneracy aren't counted. Solutes are at 1 mol/L, and water is the pure liquid.", "energies": "Final energies are single points by PySCF, in the def2-TZVPD basis with density fitting, in SMD's continuum of water at 25 °C, with SMD18's radii for Br and I and at least 2 Å for each metal. Elements past Kr have def2's scalar-relativistic core potentials, and there is no other relativity, no spin–orbit coupling and no counterpoise correction. The second continuum is C-PCM, with 1.2 times the van der Waals radii (1.32 Å for H, and at least 2.4 Å for metals) and no surface tensions. The values in a vacuum are on the same structures. There most ions with two or more negative charges don't bind their last electrons, which only the basis holds in. CCSD(T) is a composite estimate of its basis limit in a vacuum, with ωB97M-V's solvation energy added: Hartree–Fock in quadruple zeta, MP2's correlation extrapolated from triple and quadruple zeta (both by PySCF), and Psi4's DLPNO-CCSD(T) less its local MP2 in triple zeta, with its normal cut-offs, but for a tight one on pairs and looser ones on triples. The bases are jun-cc-pV(n+d)Z for H, B to F and Al to Cl, cc-pwCVnZ for the d block, and aug-cc-pwCVnZ less its highest diffuse shell for the heavier p block, with core potentials from Cu on. The d block's outer cores and the heavier p block's d shells are correlated, and other cores are frozen. On 14 small reactions of ours, the local approximation was 0.014 eV (0.6% of their mean size) from canonical CCSD(T) on average, and at most 0.04 eV (3%), and bound every complex a little too weakly.", "water": "With outer waters, a water molecule's chemical potential is the step from (H₂O)₁₂ to (H₂O)₁₃, by the means of about 16 searches of each. Without them, it's that of one molecule in the continuum, at 55.34 mol/L.", "properties": "Charges, spins and Wiberg's bond orders are of ωB97M-V's orbitals in SMD, in intrinsic atomic orbitals that are built on the free atoms' Hartree–Fock orbitals. The frontier levels are that calculation's too, where the lowest empty one is often a diffuse state, and the dipole is about the centre of mass.", "tests": "Of 464 species that were searched again with twice the starts, 13 came out over 14 kJ/mol lower with outer waters, which is 2.5 powers of ten in a constant, and 13 as much higher. The largest fall was 25 kJ/mol. Of 925 searches of outer waters on ions that had several, 1 ended over 25 kJ/mol above their middle one, or the lower of two. Such a stray is left out, but wouldn't be noticed in a complex with a ligand, which nearly always has only one. In 189 reactions with no outer waters, ωB97M-V/def2-QZVPPD was 2.9 kJ/mol from the main method on average (4.2% of their free energies' mean size). In 189 reactions with no outer waters, ωB97M-V by Psi4 was 0.9 kJ/mol from the main method on average (1.3% of their free energies' mean size).", "runs": "The runs below include those on rival forms, whose warnings needn't apply to the forms that are used."}, "results": [{"model": "with 12 outer waters", "equation": "[Pt(H₂O)₄]²⁺ + Cl⁻ ⇌ [PtCl(H₂O)₃]⁺ + H₂O", "known_error": "Against 553 binding constants that were measured, or follow from measured constants, ωB97M-V's values with 12 outer waters were 2.5 powers of ten off on average (50% of their mean size), with a mean error of +1.8. The other methods' average misses were: PBE0-D3(BJ) 3.3, r²SCAN-D4 2.9, CCSD(T) 2.5 (on 131). Between like-charged cases that differ only in the ion or the ligand, the 2741 changes were off by 67% of their measured mean size, and 92% of the 1754 of a power of ten or more had the right sign. Within one oxidation state, the 2708 changes were off by 67% of their measured mean size, and 92% of the 1736 of a power of ten or more had the right sign. The check of ωB97M-V, whose marks were 2 powers of ten, 50% and 85%, was missed. For the 270 with a ligand that we class, like this one, as binding by one donor, the mean error was +0.3, with a standard deviation of 1.9. For the 137 with this case's charges, the mean error was +1.3, with a standard deviation of 2.0. For the 39 with this ligand, the mean error was −1.0, with a standard deviation of 2.0. Too few have this ion to give an error for those.", "scatter": "Independent searches of one solute's outer waters scatter by about 6 kJ/mol, which here is a standard deviation of about 1.3 in the value.", "log₁₀ K of binding": {"ωB97M-V": 5.7, "PBE0-D3(BJ)": 6.4, "r²SCAN-D4": 5.6, "CCSD(T)": 8.1}, "agreement": "The 4 methods agree in sign, and span 2.5, or 44% of ωB97M-V's value. They share the structures and the model of the water, whose errors aren't in that spread."}, {"model": "with no outer waters", "equation": "[Pt(H₂O)₄]²⁺ + Cl⁻ ⇌ [PtCl(H₂O)₃]⁺ + H₂O", "known_error": "Against 553 binding constants that were measured, or follow from measured constants, ωB97M-V's values with no outer waters were 9.3 powers of ten off on average (185% of their mean size), with a mean error of +9.3. The other methods' average misses were: PBE0-D3(BJ) 10.0, r²SCAN-D4 10.1, LC-ωPBE-D3(BJ) 10.4, CCSD(T) 9.1 (on 188). Between like-charged cases that differ only in the ion or the ligand, the 2741 changes were off by 121% of their measured mean size, and 93% of the 1754 of a power of ten or more had the right sign. Within one oxidation state, the 2708 changes were off by 120% of their measured mean size, and 93% of the 1736 of a power of ten or more had the right sign. The check of ωB97M-V, whose marks were 2 powers of ten, 50% and 85%, was missed. For the 270 with a ligand that we class, like this one, as binding by one donor, the mean error was +6.9, with a standard deviation of 5.1. For the 137 with this case's charges, the mean error was +7.7, with a standard deviation of 4.2. For the 39 with this ligand, the mean error was +8.3, with a standard deviation of 4.2. Too few have this ion to give an error for those.", "log₁₀ K of binding": {"ωB97M-V": 17.0, "PBE0-D3(BJ)": 18.4, "r²SCAN-D4": 18.5, "LC-ωPBE-D3(BJ)": 17.5, "CCSD(T)": 19.4}, "agreement": "The 5 methods agree in sign, and span 2.4, or 14% of ωB97M-V's value. They share the structures and the model of the water, whose errors aren't in that spread.", "in_another_continuum": {"ωB97M-V in C-PCM": 18.5}}], "free_energy's_parts_kJ_per_mol": {"ωB97M-V energy in a vacuum": -977.6, "ωB97M-V SMD solvation": 892.1, "B3LYP-D4 nuclear motion, with spin and symmetry": -11.4, "total with no outer waters": -96.9, "ωB97M-V change to the model with outer waters": 64.5, "total with 12 outer waters": -32.5}, "species": [{"species": "[Pt(H₂O)₄]²⁺", "spin": "singlet", "spins_tried": ["singlet"], "coordination_number": 4, "shape": "square planar", "bonds_to_the_centre": [{"donor": "H₂O", "B3LYP-D4_lengths_Å": [2.039, 2.04, 2.04, 2.041], "ωB97M-V_bond_orders": [0.38, 0.38, 0.38, 0.38]}], "ωB97M-V_charges_e": {"Pt": 0.98, "H₂O, on average": 0.25}, "most_positive_proton": {"on": "O", "ωB97M-V_charge_e": 0.46, "B3LYP-D4_bond_length_Å": 0.976}, "ωB97M-V_levels_eV": {"highest filled": -10.311, "lowest empty": 0.051}, "ωB97M-V_dipole_D": 0.65, "ωB97M-V_SMD_solvation_energy_kJ_per_mol": -997.2, "CCSD_T1_diagnostic": 0.0139, "B3LYP-D4_zero_point_energy_kJ_per_mol": 272.6, "B3LYP-D4_symmetric_stretch_of_the_bonds_to_the_centre_cm⁻¹": 499, "symmetry_number": 8, "searched": {"relaxations by the learned potential": 264, "constitutions ranked by DFT": 3, "forms that DFT began to relax": 5}, "its_clusters_with_outer_waters": [{"hydrogen_bonds_given_to_the_outer_waters": 8, "hydrogen_bonds_taken_from_them": 1, "ωB97M-V_charge_on_them_e": 0.76, "B3LYP-D4_bonds_to_the_centre_Å": {"H₂O": [2.037, 2.038, 2.044, 2.045]}, "ωB97M-V_chemical_potential_less_that_with_no_outer_waters_kJ_per_mol": -75.3}, {"hydrogen_bonds_given_to_the_outer_waters": 8, "hydrogen_bonds_taken_from_them": 2, "ωB97M-V_charge_on_them_e": 0.74, "B3LYP-D4_bonds_to_the_centre_Å": {"H₂O": [2.038, 2.041, 2.043, 2.046]}, "ωB97M-V_chemical_potential_less_that_with_no_outer_waters_kJ_per_mol": -69.6}, {"hydrogen_bonds_given_to_the_outer_waters": 8, "hydrogen_bonds_taken_from_them": 2, "ωB97M-V_charge_on_them_e": 0.74, "B3LYP-D4_bonds_to_the_centre_Å": {"H₂O": [2.037, 2.042, 2.043, 2.05]}, "ωB97M-V_chemical_potential_less_that_with_no_outer_waters_kJ_per_mol": -62.2}]}, {"species": "Cl⁻", "spin": "singlet", "ωB97M-V_most_negative_donor's_charge_e": -1.0, "ωB97M-V_levels_eV": {"highest filled": -8.9, "lowest empty": 2.17}, "ωB97M-V_dipole_D": 0.0, "ωB97M-V_SMD_solvation_energy_kJ_per_mol": -269.7, "CCSD_T1_diagnostic": 0.0066, "B3LYP-D4_zero_point_energy_kJ_per_mol": 0.0, "symmetry_number": 1, "its_clusters_with_outer_waters": [{"hydrogen_bonds_given_to_the_outer_waters": 0, "hydrogen_bonds_taken_from_them": 4, "ωB97M-V_charge_on_them_e": -0.25, "ωB97M-V_chemical_potential_less_that_with_no_outer_waters_kJ_per_mol": -32.2}, {"hydrogen_bonds_given_to_the_outer_waters": 0, "hydrogen_bonds_taken_from_them": 4, "ωB97M-V_charge_on_them_e": -0.27, "ωB97M-V_chemical_potential_less_that_with_no_outer_waters_kJ_per_mol": -30.5}, {"hydrogen_bonds_given_to_the_outer_waters": 0, "hydrogen_bonds_taken_from_them": 4, "ωB97M-V_charge_on_them_e": -0.26, "ωB97M-V_chemical_potential_less_that_with_no_outer_waters_kJ_per_mol": -31.9}]}, {"species": "[PtCl(H₂O)₃]⁺", "spin": "singlet", "spins_tried": ["singlet"], "coordination_number": 4, "shape": "square planar", "opposite_each_other": ["Cl and H₂O", "H₂O and H₂O"], "bonds_to_the_centre": [{"donor": "Cl", "B3LYP-D4_lengths_Å": [2.29], "ωB97M-V_bond_orders": [0.59]}, {"donor": "H₂O", "B3LYP-D4_lengths_Å": [2.044, 2.045, 2.101], "ωB97M-V_bond_orders": [0.37, 0.37, 0.28]}], "ωB97M-V_charges_e": {"Pt": 0.84, "Cl": -0.54, "H₂O, on average": 0.23}, "most_positive_proton": {"on": "O", "ωB97M-V_charge_e": 0.458, "B3LYP-D4_bond_length_Å": 0.976}, "ωB97M-V_levels_eV": {"highest filled": -9.673, "lowest empty": 0.031}, "ωB97M-V_dipole_D": 8.5, "ωB97M-V_SMD_solvation_energy_kJ_per_mol": -344.0, "CCSD_T1_diagnostic": 0.0157, "B3LYP-D4_zero_point_energy_kJ_per_mol": 206.5, "symmetry_number": 2, "searched": {"relaxations by the learned potential": 264, "constitutions ranked by DFT": 5, "forms that DFT began to relax": 5}, "B3LYP-D4_harmonic_wavenumbers_cm⁻¹": "67 110 135 151 168 183 192 223 350 420 471 484 626 665 677 788 829 845 1597 1599 1600 3682 3688 3702 3747 3751 3771", "B3LYP-D4_atoms_Å": "Pt 0.000 0.000 0.000; Cl -1.815 -1.157 -0.783; O -0.544 1.677 -1.033; O 1.686 1.020 0.728; O 0.638 -1.619 1.075; H 1.558 1.314 1.649; H -1.002 2.327 -0.466; H -0.025 -2.333 1.127; H 1.893 1.826 0.221; H 1.436 -2.024 0.687; H -1.154 1.493 -1.773", "its_clusters_with_outer_waters": [{"hydrogen_bonds_given_to_the_outer_waters": 6, "hydrogen_bonds_taken_from_them": 3, "ωB97M-V_charge_on_them_e": 0.51, "B3LYP-D4_bonds_to_the_centre_Å": {"Cl": [2.316], "H₂O": [2.043, 2.046, 2.08]}, "ωB97M-V_chemical_potential_less_that_with_no_outer_waters_kJ_per_mol": -45.1}], "the_first_cluster's_B3LYP-D4_atoms_Å": "Pt 0.000 0.000 0.000; Cl -2.149 -0.815 0.283; O -0.702 1.817 -0.627; O 1.949 0.677 -0.260; O 0.703 -1.818 0.612; H 2.177 1.381 0.427; H -0.129 2.605 -0.332; H 0.375 -2.553 0.013; H 2.095 1.076 -1.176; H 1.705 -1.850 0.618; H -1.638 2.017 -0.317; O -3.154 2.261 0.235; H -3.416 1.333 0.372; H -3.756 2.594 -0.451; O 3.317 -1.536 0.696; H 3.965 -2.087 0.191; H 3.191 -0.697 0.207; O 2.401 2.418 1.638; H 3.348 2.541 1.912; H 1.953 1.906 2.358; O 3.180 -1.047 3.365; H 3.291 -1.293 2.412; H 3.071 -1.884 3.842; O 4.984 2.710 2.419; H 5.597 2.582 1.679; H 5.142 1.938 3.022; O 0.692 3.867 0.138; H 1.169 4.266 -0.606; H 1.391 3.470 0.717; O 1.084 0.753 3.353; H 1.770 0.044 3.396; H 0.437 0.430 2.702; O -0.242 -3.762 -0.921; H 0.099 -3.715 -1.829; H -1.199 -3.624 -1.013; O 5.235 0.604 4.141; H 6.070 0.119 4.068; H 4.535 -0.045 3.883; O 2.308 1.604 -2.684; H 2.726 2.478 -2.710; H 1.392 1.740 -3.038; O 5.088 -3.146 -0.610; H 5.962 -2.742 -0.736; H 4.803 -3.392 -1.504; O -0.313 1.887 -3.395; H -0.600 1.825 -2.457; H -0.661 1.087 -3.818"}], "run_times": ["a search by a learned potential (OrbMol-v2, with a cheap continuum), with single points by B3LYP-D4 in C-PCM water in PySCF, 3 runs (3 to 14 atoms): 18 to 92 s each on 8 vCPUs (AMD EPYC, Intel Xeon).", "relaxation of the likeliest forms by B3LYP-D4 in C-PCM water, in PySCF, 3 runs (3 to 13 atoms): 17 to 276 s each on 4 vCPUs (AMD EPYC, Intel Xeon).", "a search by a learned potential (OrbMol-v2, with a cheap continuum), with single points and forces by B3LYP-D4 in C-PCM water in PySCF, 2 runs (13 to 14 atoms): 95 to 104 s each on 8 vCPUs (AMD EPYC).", "vibrations by B3LYP-D4 in C-PCM water, in PySCF, 4 runs (3 to 13 atoms): 5 to 333 s each on 4 vCPUs (AMD EPYC, Intel Xeon).", "def2-TZVPD single points in PySCF, in four functionals in SMD water, and in ωB97M-V also in C-PCM and a vacuum, 7 runs (1 to 13 atoms): 9 to 249 s each on 4 vCPUs (AMD EPYC, Intel Xeon).", "relaxation of the likeliest forms by B3LYP-D4 in C-PCM water, in PySCF (13 atoms): 69 s on 8 vCPUs (AMD EPYC).", "a search of outer waters by a learned potential (OrbMol-v2, with a cheap continuum), 7 runs (37 to 49 atoms): 419 to 708 s each on 32 vCPUs (AMD EPYC, Intel Xeon).", "relaxation with outer waters by B3LYP-D4 in C-PCM water, in PySCF, 7 runs (37 to 49 atoms): 310 to 1,220 s each on 16 vCPUs (AMD EPYC, Intel Xeon).", "vibrations with outer waters by B3LYP-D4 in C-PCM water, in PySCF, 11 runs (37 to 49 atoms): 642 to 1,464 s each on 32 vCPUs (AMD EPYC, Intel Xeon).", "def2-TZVPD single points in PySCF, in three functionals in SMD water, 4 runs (47 to 49 atoms): 696 to 810 s each on 16 vCPUs (AMD EPYC, Intel Xeon).", "single point by B3LYP-D4 in C-PCM water, in PySCF (1 atoms): 11 s on 4 vCPUs (AMD EPYC).", "def2-TZVPD single points in PySCF, in three functionals in SMD water, 3 runs (37 atoms): 535 to 639 s each on 8 vCPUs (AMD EPYC, Intel Xeon)."]}